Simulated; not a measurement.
{"formula": "Ca2ScPd9", "space_group": "P4/mmm", "property": "electric field gradients and quadrupole couplings", "method": {"name": "r²SCAN", "program": "our DFT code", "known_error": "In our tests on 74 crystals, 83 quadrupole couplings of various elements lay typically 10% from the measured ones, and within 25% four times in five, though small ones can be far off."}, "notes": ["The gradients are for atoms at rest. Vzz is the tensor's principal value of largest size. A coupling is the size of eQVzz/h, for the isotope's tabulated quadrupole moment Q (Stone, IAEA, INDC(NDS)-0833, 2021). A site's number counts its element's sites in the structure's order."], "caution": "Some of these results are doubtful; see the notes after them.", "values": {"sites": {"Ca": {"Vzz_1e21_V_per_m2": -0.03}, "Sc": {"Vzz_1e21_V_per_m2": -0.17, "asymmetry": 0.0, "Vzz_axis": "along c", "isotope": "45Sc", "quadrupole_coupling_size_MHz": 0.88, "highest_NQR_line_MHz": 0.189}, "Pd1": {"Vzz_1e21_V_per_m2": -6.41, "asymmetry": 0.0, "isotope": "105Pd", "quadrupole_coupling_size_MHz": 102, "highest_NQR_line_MHz": 30.7}, "Pd2": {"Vzz_1e21_V_per_m2": -8.8, "asymmetry": 0.05, "isotope": "105Pd", "quadrupole_coupling_size_MHz": 140, "highest_NQR_line_MHz": 42.1}, "Pd3": {"Vzz_1e21_V_per_m2": -9.7, "asymmetry": 0.0, "isotope": "105Pd", "quadrupole_coupling_size_MHz": 155, "highest_NQR_line_MHz": 46.4}, "Pd4": {"Vzz_1e21_V_per_m2": -9.21, "asymmetry": 0.12, "isotope": "105Pd", "quadrupole_coupling_size_MHz": 147, "highest_NQR_line_MHz": 44.0}}}, "structure": {"cell": {"a": 4.056, "c": 12.127}, "sites": [["Ca", "2g", 0, 0, 0.3297], ["Sc", "1a", 0, 0, 0], ["Pd", "1c", 0.5, 0.5, 0], ["Pd", "2e", 0, 0.5, 0.5], ["Pd", "2h", 0.5, 0.5, 0.3293], ["Pd", "4i", 0, 0.5, 0.1564]], "relaxed_in": "r²SCAN", "starting_structure": "a calculated one from the Alexandria database"}, "ground_state": {"method": "r²SCAN", "program": "our DFT code", "energy_above_hull_meV_per_atom": 33, "magnetic_order": "none"}, "notes_on_the_results": {"notes": ["At Sc, a coarser mesh of k-points changes the gradient by 5%.", "The gradient at Pd1, Pd2, Pd3 and Pd4 is what is left of large parts that cancel. In our repeats of gradients over 0.3 × 10²¹ V/m² that passed our other checks, our DFT code's and VASP's sizes differed by over a quarter at 3 of 36 sites of Pd and 12 of 55 of Pt.", "At Ca, Pd1, Pd2, Pd3 and Pd4, a coarser mesh of k-points may change the gradient by up to a quarter, or by 0.04 × 10²¹ V/m² where it is small.", "At Ca the asymmetry comes out as 0.00, and 43Ca's coupling and highest NQR line as 0.025 and 0.005 MHz. Only Vzz is given as a value, and it shows only that the gradient is near zero, since in a metal so small a one may be mostly the k-mesh's noise."]}, "run_times": {"this_property": ["Our DFT code, r²SCAN single point with electric field gradients (12 atoms, 968 k-points): 12 s on 16 vCPUs (AMD EPYC).", "Our DFT code, r²SCAN single point with electric field gradients (12 atoms, 432 k-points): 19 s on 4 vCPUs (AMD EPYC).", "Together these used 4.5 vCPU-minutes."]}}